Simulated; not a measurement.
{"formula": "C12H21NO3S", "space_group": "P2_1", "property": "spin–orbit splittings at the band edges", "method": {"name": "r²SCAN with spin–orbit coupling", "program": "dft", "known_error": "In our tests on 11 semiconductors with no atom heavier than tellurium, r²SCAN's split-off energies were typically 5% under the measured ones (in Carrier and Wei, arXiv:cond-mat/0403409), while its gaps are usually too narrow, and its spin splittings have had only one test against measurement (Sakano et al., arXiv:1205.3005)."}, "notes": ["The bands, and so the gap, were made self-consistent with spin–orbit coupling, with no atom moved.", "Coordinates of k are in the reciprocal axes of the conventional cell.", "The remaining notes are on the crystal's structure and ground state.", "In a crystal of molecules, the gap in r²SCAN+rVV10 was typically 35 to 45% narrower than by G₀W₀ in our tests."], "structure": {"cell": {"a": 6.237, "b": 8.103, "c": 12.941, "beta": 93.44}, "sites": [["C", "2a", 0.015, -0.0032, 0.2519], ["C", "2a", 0.056, 0.9347, 0.1409], ["C", "2a", 0.0419, 0.3767, 0.4792], ["C", "2a", 0.0767, 0.0622, 0.0533], ["C", "2a", 0.1525, 0.3325, 0.8553], ["C", "2a", 0.1151, 0.5352, 0.3172], ["C", "2a", 0.2195, 0.4406, 0.7643], ["C", "2a", 0.2042, 0.4156, 0.3994], ["C", "2a", 0.2734, 0.8594, 0.1162], ["C", "2a", 0.3053, 1, 0.0352], ["C", "2a", 0.3395, 0.934, 0.9296], ["C", "2a", 0.4126, 0.4813, 0.452], ["H", "2a", -0.0318, 0.252, 0.2357], ["H", "2a", -0.044, 0.4991, 0.2856], ["H", "2a", 0.035, 0.5372, 0.0131], ["H", "2a", 0.0084, 0.4891, 0.5221], ["H", "2a", 0.0662, 0.192, 0.0745], ["H", "2a", 0.1082, 0.8302, 0.5575], ["H", "2a", 0.1061, 0.92, 0.3087], ["H", "2a", 0.1061, 0.2851, 0.5349], ["H", "2a", 0.1189, 0.2051, 0.8323], ["H", "2a", 0.1018, 0.6569, 0.3527], ["H", "2a", 0.2578, 0.3334, 0.9256], ["H", "2a", 0.2216, 0.5471, 0.2536], ["H", "2a", 0.2606, 0.7365, 0.0817], ["H", "2a", 0.2916, 0.3813, 0.6988], ["H", "2a", 0.3207, 0.5444, 0.79], ["H", "2a", 0.3948, 0.8564, 0.1804], ["H", "2a", 0.4343, 0.0849, 0.0597], ["H", "2a", 0.3769, 0.5933, 0.4946], ["H", "2a", 0.4454, 0.3688, 0.1608], ["H", "2a", 0.485, 0.3932, 0.5078], ["H", "2a", 0.47, 1.0106, 0.6046], ["O", "2a", 0.1935, 0.8846, 0.8703], ["O", "2a", 0.4451, 0.2644, 0.2643], ["O", "2a", 0.4556, 0.4268, 0.0923], ["N", "2a", 0.0466, 0.1675, 0.283], ["S", "2a", 0.2802, 0.2178, 0.3396]], "relaxed_in": "r²SCAN+rVV10", "starting_structure": "a measured one from the Crystallography Open Database"}, "values": {"r²SCAN_gap_without_the_coupling_eV": 5.1, "r²SCAN_gap_with_the_coupling_eV": 5.1, "valence_top_at": "Γ", "conduction_bottom_at": "zone-boundary point k = (0.5, 0, −0.5)", "valence_spin_splitting_meV": 0, "valence_spin_splitting_coefficient_α_eV_Å": "under 0.05", "conduction_spin_splitting_meV": 0, "conduction_spin_splitting_coefficient_α_eV_Å": "under 0.05"}, "ground_state": {"method": "r²SCAN+rVV10", "program": "dft", "energy_above_hull_meV_per_atom": 168, "magnetic_order": "none"}, "notes_on_the_results": {"notes": ["Without the coupling, neither edge is a threefold level that lies clear of the other bands, so no split-off energy is given.", "Spins at the valence edge: the band's two branches lie within 1 meV of each other. Near Γ they have no splitting that is linear in k, or one with a coefficient under 0.05 eV Å. The fit gives about 0.010, which is too small to be resolved here.", "Spins at the conduction edge: the band's two branches lie within 1 meV of each other. Near the zone-boundary point k = (0.5, 0, −0.5) they have no splitting that is linear in k, or one with a coefficient under 0.05 eV Å.", "The remaining notes are on the crystal's structure and ground state.", "Its volume ends 7% smaller than in the measured structure from which it began. The calculation leaves out thermal and zero-point expansion."]}, "run_times": {"this_property": ["r²SCAN single point, 2 runs (76 atoms): 9 s (18 k-points) and 46 s (72 k-points) on 16 vCPUs.", "r²SCAN single point with band energies, 2 runs (76 atoms, 18 k-points): 37 s (bands at 28 k-points) and 2.2 min (bands at 90 k-points) on 16 vCPUs (Intel Xeon).", "r²SCAN+SOC single point with band energies (76 atoms, 18 k-points, with a search for the band edges over many further k-points): 4.8 min on 16 vCPUs (Intel Xeon).", "Together these used 2.3 vCPU-hours."]}}